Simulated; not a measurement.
{"formula": "CuSbSe2", "space_group": "Pnma", "property": "surface energy and band edges", "of": {"face": "(1 0 2)", "termination": "Se, with 2 Cu at 0.11 Å beneath it as cut"}, "method": {"name": "r²SCAN+rVV10 on a slab, with HSE06 for the band edges that are marked so", "program": "dft", "known_error": "In our tests on ten faces, ionisation energies were on average 0.4 eV off in HSE06 and 0.8 in r²SCAN, and up to 1.1 and 1.7 too low (MgO), and seven faces' affinities 0.3 and 0.4 eV off on average, and up to 0.9 and 1.2; the surface energy is untested."}, "notes": ["The band edges are the crystal's own, and leave out the face's states in the gap.", "Layers, chains or molecules can stay where the learned potential left them, with forces under the limit, so the outer atoms' moves are unsure.", "The slab is bare and stoichiometric. A learned potential (PET-OMat) chose its cut and starting positions, from which r²SCAN+rVV10 relaxed it, with its middle held. A reconstruction may have been missed.", "The values leave out spin–orbit coupling.", "The remaining notes are on the crystal's structure and ground state.", "r²SCAN+rVV10 puts Cu's and Ag's filled d levels too high, so such a compound's gap is typically 0.6 to 1.1 eV too narrow, and can close."], "caution": "Some of these results are doubtful; see the notes after them.", "structure": {"cell": {"a": 6.347, "b": 3.969, "c": 14.923}, "sites": [["Cu", "4c", 0.2462, 0.25, 0.1716], ["Sb", "4c", 0.2749, 0.25, 0.9404], ["Se", "4c", 0.1213, 0.25, 0.3236], ["Se", "4c", 0.3756, 0.25, 0.5972]], "relaxed_in": "r²SCAN+rVV10", "starting_structure": "a calculated one from the Materials Project", "slab": {"atoms": 80, "thickness_A": 24.2, "surface_cell": {"a": 3.97, "b": 19.59, "gamma": 90.0}}}, "values": {"surface_energy_J_per_m2": 0.48, "ionisation_energy_eV": 4.89, "electron_affinity_eV": 4.18, "ionisation_energy_hse06_eV": 5.23, "electron_affinity_hse06_eV": 4.02, "gap_at_face_eV": 0.48, "empty_surface_states_below_conduction_bottom_eV": 0.23, "tensile_surface_stress_averaged_over_directions_N_per_m": -0.2, "outer_atoms_move_out_from_slab_middle_A": {"Se": 0.1}}, "measured": ["Measured on CuSbSe2 (Pnma): electron affinity 3.84 eV (hydrazine solution-processed film, from valence band edge plus gap).", "Measured on CuSbSe2 (Pnma): ionisation energy 4.88 eV (hydrazine solution-processed film)."], "ground_state": {"method": "r²SCAN+rVV10", "program": "dft", "energy_above_hull_meV_per_atom": 0, "magnetic_order": "none"}, "notes_on_the_results": {"notes": ["Relaxing forms new Cu–Cu bonds of 2.64 Å.", "It moves Cu atoms by up to 1.3 Å, so the values are of a face that has rearranged, and may no longer end as it was cut.", "The cut breaks 7.7 Cu–Se (2.38 to 2.40 Å) bonds per nm², besides 5.1 Sb–Se (3.21 Å) contacts, for the two new faces together."]}, "run_times": {"this_property": ["The learned potential PET-OMat, first guess at the structure, which DFT may not use (16 atoms): 12 s on 4 vCPUs (AMD EPYC).", "The learned potential PET-OMat, screening and relaxations of candidate slabs, 3 runs (at most 128 atoms): from 1.7 min (1 face) to 4.5 min (14 faces) on 16 vCPUs, summing to 8.1 min.", "r²SCAN+rVV10 relaxation in a fixed cell, 2 runs (16 atoms, 24 k-points, cell with vacuum): 39 s (5 steps) and 56 s (7 steps) on 4 vCPUs (Intel Xeon 6975P-C).", "r²SCAN+rVV10 relaxation in a fixed cell, 6 runs (cell with vacuum): from 24 s (32 atoms, 24 k-points, 4 steps) to 4.4 min (80 atoms, 12 k-points, 6 steps) on 16 vCPUs, summing to 9.8 min.", "r²SCAN+rVV10 single point, 6 runs (16 atoms): from 20 s (15 k-points, cell with vacuum) to 46 s (40 k-points, cell with vacuum) on 4 vCPUs (Intel Xeon), summing to 3.1 min.", "r²SCAN+rVV10 single point, 9 runs: from 11 s (32 atoms, 10 k-points, cell with vacuum) to 2.1 min (80 atoms, 16 k-points, cell with vacuum) on 16 vCPUs, summing to 6.7 min.", "r²SCAN+rVV10 single point with band energies, 4 runs (cell with vacuum): from 61 s (32 atoms, 40 k-points, bands at 26 k-points) to 6.2 min (80 atoms, 16 k-points, bands at 15 k-points) on 16 vCPUs (Intel Xeon), summing to 11 min.", "r²SCAN+rVV10 single point with band energies (16 atoms, 64 k-points, bands at 1 k-point): 29 s on 4 vCPUs (Intel Xeon).", "HSE06 single point with band energies (16 atoms, 64 k-points, bands at 3 k-points): 58 s on 32 vCPUs (AMD EPYC).", "HSE06 single point, 4 runs (cell with vacuum): from 39 s (16 atoms, 15 k-points) to 2.8 min (48 atoms, 5 k-points) on 16 vCPUs, summing to 7.0 min.", "Together these used 12 vCPU-hours.", "These runs were for 4 cuts of its faces together."]}}